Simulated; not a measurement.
{"formula": "Ba2AuP", "space_group": "R-3m", "property": "relaxed structure and formation energy", "method": {"name": "r²SCAN+rVV10", "program": "our DFT code"}, "notes": ["A learned potential took the relaxation's first steps, and DFT finished it. No distortion of lower symmetry was looked for, except any that an order of spins or orbitals brings, so the crystal may be unstable against one.", "The values with spin–orbit coupling rest on a further run, with no atom moved. All the others leave it out. In our tests on six compounds, our DFT code and VASP differed by 0.01 eV per atom on average in the coupling's effect on the formation energy.", "The hull is built from a list of measured and predicted phases of these elements, in the same method. Most of those were relaxed by a learned potential and then loosely by DFT, which in a few left the potential's cell as it was.", "In our tests the cohesive energies of 22 transition metals missed by 0.4 eV per atom on average, and a compound carries its elements' errors in proportion.", "The formation energy is relative to bcc Ba, fcc Au and black P (measured enthalpies usually start from red P or else from white P, which lies higher)."], "caution": "Some of these results are doubtful; see the notes after them.", "values": {"formation_energy_eV_per_atom": -1.012, "energy_above_hull_meV_per_atom": 82, "cohesive_energy_eV_per_atom": 3.96, "band_gap_eV": 0.81, "gap_is_direct": true, "least_direct_gap_eV": 0.81, "density_g_per_cm3": 5.82, "volume_Å3_per_atom": 35.84, "magnetic_order": "none", "formation_energy_with_spin_orbit_eV_per_atom": -0.985, "band_gap_with_spin_orbit_eV": 0.71, "least_direct_gap_with_spin_orbit_eV": 0.71, "dimensions_of_bonding": 3, "is_polar": false, "nearest_neighbours_Å": {"Ba–P": 3.18, "Ba–Au": 3.42}, "neighbours": {"Ba": "3 P at 3.18 Å and 3 Au at 3.42 Å", "Au": "6 Ba at 3.42 Å [octahedron, angles 86 to 94°]", "P": "6 Ba at 3.18 Å [PBa₆ octahedron, angles 85 to 95°]"}, "lowest_mixture_of_other_formulas": [{"formula": "Ba8AuP5", "space_group": "I-4", "share_of_atoms": 0.7, "formation_energy_eV_per_atom": -1.233, "structure_is_from": "Alexandria"}, {"formula": "BaAu2", "space_group": "P6/mmm", "share_of_atoms": 0.3, "formation_energy_eV_per_atom": -0.771, "structure_is_from": "the Materials Project"}], "energy_above_that_mixture_meV_per_atom": 82}, "structure": {"cell": {"a": 4.684, "c": 22.633}, "sites": [["Ba", "6c", 0, 0, 0.2408], ["Au", "3a", 0, 0, 0], ["P", "3b", 0, 0, 0.5]], "relaxed_in": "r²SCAN+rVV10", "before_relaxation": {"source": "a calculated one from the Alexandria database", "space_group": "R-3m", "cell": {"a": 4.719, "c": 23.491}, "sites": [["Ba", "6c", 0, 0, 0.2388], ["Au", "3a", 0, 0, 0], ["P", "3b", 0, 0, 0.5]]}}, "notes_on_the_results": {"notes": ["Through its 3 P, Ba shares edges with 3 Ba, and corners with 9 Ba (Ba–P–Ba 95 to 180°). That count leaves out Au.", "Another structure of this formula, one built by analogy with a form of Ba₂AuAs, in space group Fm-3m, lies 50 meV per atom below the crystal. That structure has a formation energy of −1.061 eV per atom and 30.0 Å³ per atom, and is listed with 4 atoms in its primitive cell. On its own mesh of k-points, that structure's gap is 1.1 eV in r²SCAN+rVV10.", "The relaxed crystal is itself among the listed phases, one from Alexandria.", "No moments survive from a start with parallel spins.", "The band gap is direct, at the zone-boundary point k = (0.5, 0, 0.5). The valence bands are as high at a point near k = (0.24, 0.24, 1.5), to within 0.01 eV. Here k is in the reciprocal axes of the conventional cell.", "At its size, the gap in r²SCAN+rVV10 is typically 20 to 40% too narrow, by our tests, and can be under half the real one."], "on_the_method": {"known_error": "On compounds with a large volume per atom in our tests, it missed measured formation enthalpies by 0.06 eV per atom and volumes by 1.7% on average. Its competing phases and elements may have used any of our builds. Put on one zero, their energies agreed within 0.13 meV per atom in nine of ten, but about one magnetic run in fifty ended in another state."}}, "run_times": {"relaxation_and_ground_state": ["The learned potential PET-MAD, first guess at the structure, which DFT may not use (4 atoms): 8 s on 4 vCPUs (Intel Xeon).", "Our DFT code, r²SCAN+rVV10 single point, 2 runs (4 atoms): 6 s (108 k-points) and 11 s (64 k-points, spin-polarised) on 4 vCPUs (Intel Xeon).", "Our DFT code, r²SCAN+rVV10 relaxation, 2 runs (4 atoms, 5 steps): 11 s (64 k-points) and 20 s (256 k-points) on 4 vCPUs (Intel Xeon).", "Our DFT code, r²SCAN+rVV10 single point with band energies, 2 runs (4 atoms, 196 k-points): 10 s (bands at 13 k-points) and 16 s (bands at 98 k-points) on 4 vCPUs (Intel Xeon).", "Our DFT code, r²SCAN+rVV10+SOC single point with band energies (4 atoms, 108 k-points, bands at 9 k-points): 17 s on 4 vCPUs (Intel Xeon).", "Together these used 6.6 vCPU-minutes."]}}